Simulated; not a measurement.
{"material": "LiAg2Al", "structure_type": "space group Fm-3m", "space_group": "Fm-3m (225)", "method": "Plane-wave PAW DFT, on a perfect, fully ordered crystal. r²SCAN, PBEsol and RPBE each relaxed it at 0 K within its space group, and searched its primitive cell for a lower electronic or magnetic state. Each keeps its own lattice. The main method is r²SCAN, whose lattice and moments any further method takes, with no such search. Spin–orbit coupling is left out unless it's named. The linearised Boltzmann equation was solved with harmonic phonons and their couplings from density-functional perturbation theory. It leaves out thermal expansion, anharmonicity, defects, and scattering by other electrons or by spins. A mean resistivity is that of the mean conductivity. A mean free path is the Fermi surface's ρλ over the resistivity, unless it's weighted by the current.", "lab_check": "This method missed its lab check. At room temperature the main method differed from the measured phonon-limited resistivities of 10 compounds by a factor of 1.6 on average (7 too low). Studies of one compound can differ by 70%. It differed from 16 less certain values, most of which include defects' resistance, by a factor of 1.9 on average (15 too low).", "conventional_cell_by_method": {"r²SCAN": {"a_A": 6.286}, "PBEsol": {"a_A": 6.238}, "RPBE": {"a_A": 6.4207}}, "primitive_cell_in_r²SCAN": {"vectors_A": [[0.0, 3.143, 3.143], [3.143, 0.0, 3.143], [3.143, 3.143, 0.0]], "fractional_sites": [["Li", 0.0, 0.0, 0.0], ["Ag", 0.25, 0.25, 0.25], ["Ag", 0.75, 0.75, 0.75], ["Al", 0.5, 0.5, 0.5]]}, "by_method": {"r²SCAN": {"resistivity_uohm_cm": {"295 K": 4.72, "373 K": 6.11, "673 K": 11.3}, "at_295_K": {"mean_free_path_nm": 18.6, "current_weighted_mean_free_path_nm": 19.3}, "on_the_0_K_Fermi_surface": {"electron_phonon_coupling": 0.299, "transport_coupling": 0.311, "log_mean_phonon_meV": 15.5, "squared_plasma_energy_eV2": 73.1}}, "PBEsol": {"resistivity_uohm_cm": {"295 K": 4.6, "373 K": 5.95, "673 K": 11.0}, "at_295_K": {"mean_free_path_nm": 18.8, "current_weighted_mean_free_path_nm": 19.7}, "on_the_0_K_Fermi_surface": {"electron_phonon_coupling": 0.282, "transport_coupling": 0.295, "log_mean_phonon_meV": 15.4, "squared_plasma_energy_eV2": 70.9}}, "RPBE": {"resistivity_uohm_cm": {"295 K": 5.32, "373 K": 6.87, "673 K": 12.7}, "at_295_K": {"mean_free_path_nm": 17.1, "current_weighted_mean_free_path_nm": 17.8}, "on_the_0_K_Fermi_surface": {"electron_phonon_coupling": 0.312, "transport_coupling": 0.311, "log_mean_phonon_meV": 14.5, "squared_plasma_energy_eV2": 65.5}}, "r²SCAN with spin–orbit coupling": {"resistivity_uohm_cm": {"295 K": 4.81, "373 K": 6.22, "673 K": 11.5}, "at_295_K": {"mean_free_path_nm": 18.3, "current_weighted_mean_free_path_nm": 19.1}, "on_the_0_K_Fermi_surface": {"electron_phonon_coupling": 0.301, "transport_coupling": 0.313, "log_mean_phonon_meV": 15.5, "squared_plasma_energy_eV2": 72.4}}}, "mean_resistivity_at_295_K": {"range_across_methods_as_percent_of_their_mean": 15.0, "over_copper's_in_the_same_functional": {"r²SCAN": 2.85, "PBEsol": 2.84, "RPBE": 2.85, "r²SCAN with spin–orbit coupling": 2.9}}, "convergence_in_r²SCAN_at_295_K": {"meshes": {"electrons": [16, 16, 16], "phonons": [4, 4, 4], "scattering": [16, 16, 16]}, "compared_with": "only a scattering mesh of half the divisions", "largest_change_of_the_resistivity_along_an_axis_percent": 0.4}, "run_times": ["r²SCAN relaxation of the crystal, with a search for lower electronic states, in the DFT code (4 atoms): 19 s on 32 vCPUs (AMD EPYC).", "PBEsol relaxation of the crystal, with a search for lower electronic states, in the DFT code (4 atoms): 18 s on 32 vCPUs (Intel Xeon).", "RPBE relaxation of the crystal, with a search for lower electronic states, in the DFT code (4 atoms): 26 s on 32 vCPUs (AMD EPYC 9755).", "r²SCAN phonons and phonon-limited resistivity, in the DFT code, 2 runs (4 atoms): 197 to 255 s each on 32 vCPUs (AMD EPYC, Intel Xeon).", "PBEsol phonons and phonon-limited resistivity, in the DFT code, 2 runs (4 atoms): 178 to 188 s each on 32 vCPUs (Intel Xeon).", "RPBE phonons and phonon-limited resistivity, in the DFT code, 2 runs (4 atoms): 143 to 437 s each on 32 vCPUs (AMD EPYC, Intel Xeon).", "r²SCAN with spin–orbit coupling phonons and phonon-limited resistivity, in the DFT code, 2 runs (4 atoms): 852 to 876 s each on 32 vCPUs (AMD EPYC, Intel Xeon)."]}